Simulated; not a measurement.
{"reaction": "Y(dmae)3 → Y(dmae)2 + dmae", "what": "Loss of dmae from tris(2-dimethylaminoethoxo)yttrium as a radical, in the gas", "ligands": {"dmae": "2-dimethylaminoethoxo"}, "about": "Each species is calculated as one uncharged molecule in vacuum, in its lowest form found, whatever its form in a real solid, liquid or vapour. Molecules are chosen to fill series, and some have never been made.", "series": ["Loss of dmae from M(dmae)3 as a radical, in the gas", "Loss of X from YX3 as a radical, in the gas"], "method": {"program": "The DFT code, in Gaussian basis sets, with all electrons and scalar relativity (X2C).", "structures": "Shapes, conformers and spins were searched with the learned potential OrbMol-v2. The lowest few of each spin were then relaxed in PBE0-D3(BJ), which also gave the harmonic vibrations. That used x2c-TZVPPall on C and H, and the energies' basis on other atoms.", "energies": "Single points on those structures, each with a search for lower electronic states, in x2c-TZVPPall (quadruple zeta from K on) with added diffuse functions, and with no counterpoise correction. Open shells are unrestricted, and so is a singlet where that lowers it. Each species has the spin that is lowest in ωB97M-V, which is the main method. ωB97M(2) is a double hybrid. Its second-order term can fail badly for a partly filled d shell, above all in the first row.", "thermal_terms": "An ideal gas at 1 bar, of rigid rotors with PBE0-D3(BJ)'s unscaled harmonic vibrations. The entropy of modes under about 100 cm⁻¹ is damped by Grimme's formula. Only one conformer counts, so entropies and free energies of floppy molecules are rough. All the methods share these terms, and the spin–orbit shift.", "charges_and_bond_orders": "Intrinsic charges and spin populations come from the DFT code's own form of intrinsic atomic orbitals, and bond orders are Wiberg–Mayer indices in similar orbitals.", "spin_orbit_coupling": "Its shift is that of self-consistent two-component PBE0, in a triple-zeta basis with spin–orbit core potentials on heavy atoms. A light degenerate radical has its first-order lowering instead, and a free F, Cl or Br atom has its hydride's shift plus that lowering (an atom's from the DFT code's built-in PBE atom)."}, "check_against_measurements": "This reaction counts as unchecked, as the check had too few cases like it. On 30 measured transition metals' bond enthalpies (nearly all to F, Cl or methyl, and none of them to Zr or Hf), ωB97M-V is off by a mean of 18 kJ/mol (4.8%), and passes the marks that were set beforehand.", "check_of_the_search": "Of 139 random reactions that were searched again, with 2.5 times the effort and other random starts, 0 of 263 species and 2 of 32 saddles came out over 4 kJ/mol lower. The largest fall in a barrier was 41 kJ/mol (13%). The reaction enthalpies moved by a mean of 0.1 kJ/mol (0.04%). That leaves out 1 whose repeat hadn't ended.", "doubts": ["Some of these results are doubtful; see the notes after them."], "products_less_reactants": {"enthalpy_at_298_K_kJ_per_mol": {"ωB97M-V": 549.8, "PBE0-D3(BJ)": 500.8, "r²SCAN-D4": 486.5, "ωB97M(2)": 535.2}, "agreement": "The 4 values agree on its sign. They span 63 kJ/mol, or 12% of ωB97M-V's.", "its_parts_kJ_per_mol": {"ωB97M-V electronic energy": 559.7, "spin–orbit shift": -0.1, "PBE0-D3(BJ) zero-point energy": -11.0, "heating to 298 K": 1.1}, "PBE0-D3(BJ)_entropy_at_298_K_J_per_mol_K": 219, "ωB97M-V_Gibbs_energy_at_1_bar_kJ_per_mol": {"298 K": 485, "500 K": 438, "700 K": 392}, "D3(BJ)_dispersion's_part_of_PBE0's_value_kJ_per_mol": 32.2}, "the_broken_bond_in_PBE0-D3(BJ)": {"ligand": "dmae", "binds": "by 2 of its 2 possible donor atoms", "distances_Å": {"Y–O": 2.124, "Y–N": 2.683}, "sum_of_those_bonds'_orders": 0.9, "ligand's_intrinsic_charge_e": -0.45, "ligand's_Bader_charge_e": -0.75, "electronic_energy_to_part_the_unrelaxed_fragments_kJ_per_mol": 554, "their_relaxation_afterwards_kJ_per_mol": {"the rest": -9, "the ligand": -34}}, "ceilings_on_the_rate": {"method": "A rough ceiling, as no path was searched: the equilibrium constant, times the rate at which the two products would rejoin if every collision of hard spheres 5 Å across did so, and at most kT/h. A barrier to rejoining, a change of spin or the need to line up makes the real rate lower, perhaps by powers of ten. It's the forward rate alone, in the high-pressure limit, so a small molecule at a reactor's pressure can be far slower, and a surface far faster. The rates aren't checked against measurements, and an error of 10 kJ/mol changes one 8-fold at 300 °C. The methods share their entropies, whose error can be tenfold too, and isn't in the spread.", "200 °C": {"log10_of_the_rate_per_s": {"ωB97M-V": -39.4, "PBE0-D3(BJ)": -34.0, "r²SCAN-D4": -32.4, "ωB97M(2)": -37.8}, "spread_across_methods_in_powers_of_ten": 7.0, "in_ωB97M-V": {"set_by": "the products' parting", "ΔH_kJ_per_mol": 548, "log10_of_the_prefactor_of_exp(−ΔH/RT)_per_s": 21.1}}, "300 °C": {"log10_of_the_rate_per_s": {"ωB97M-V": -28.8, "PBE0-D3(BJ)": -24.3, "r²SCAN-D4": -23.0, "ωB97M(2)": -27.4}, "spread_across_methods_in_powers_of_ten": 5.8, "in_ωB97M-V": {"set_by": "the products' parting", "ΔH_kJ_per_mol": 547, "log10_of_the_prefactor_of_exp(−ΔH/RT)_per_s": 21.1}}, "400 °C": {"log10_of_the_rate_per_s": {"ωB97M-V": -21.3, "PBE0-D3(BJ)": -17.5, "r²SCAN-D4": -16.4, "ωB97M(2)": -20.2}, "spread_across_methods_in_powers_of_ten": 4.9, "in_ωB97M-V": {"set_by": "the products' parting", "ΔH_kJ_per_mol": 546, "log10_of_the_prefactor_of_exp(−ΔH/RT)_per_s": 21.0}}}, "species": [{"species": "Y(dmae)3", "name": "tris(2-dimethylaminoethoxo)yttrium", "formula": "C12H30N3O3Y", "spin": "singlet", "starts_relaxed": {"by the learned potential": 32, "by DFT, until clearly higher": 2}, "in_PBE0-D3(BJ)": {"bonds_to_the_centre": [{"ligand": "dmae", "count": 1, "binds": "by 2 of its 2 possible donor atoms", "distances_Å": {"Y–O": 2.124, "Y–N": 2.683}, "sum_of_those_bonds'_orders": 0.9, "ligand's_intrinsic_charge_e": -0.45}, {"ligand": "dmae", "count": 1, "binds": "by 2 of its 2 possible donor atoms", "distances_Å": {"Y–O": 2.145, "Y–N": 2.518}, "sum_of_those_bonds'_orders": 0.92, "ligand's_intrinsic_charge_e": -0.43}, {"ligand": "dmae", "count": 1, "binds": "by 2 of its 2 possible donor atoms", "distances_Å": {"Y–O": 2.12, "Y–N": 2.615}, "sum_of_those_bonds'_orders": 0.94, "ligand's_intrinsic_charge_e": -0.42}], "angles_degrees": {"N–Y–N": [91, 120, 139], "N–Y–O": [68, 70, 72, 85, 86, 87, 88, 131, 151], "O–Y–O": [107, 114, 133]}, "centre's_charge_e": {"intrinsic": 1.3, "Bader": 2.21}, "dipole_moment_D": 3.15, "highest_filled_level_eV": -6.24, "orbital_gap_eV": 5.91, "zero_point_energy_kJ_per_mol": 1137.6, "entropy_at_298_K_J_per_mol_K": 671, "strongest_harmonic_infrared_bands_[cm⁻¹,km/mol]": [[450, 233], [1164, 253], [1173, 335], [2969, 360], [2994, 284]], "atoms_Å": "Y 0.000 0.000 0.000; O -0.071 2.098 0.326; C 0.562 2.862 1.272; C 1.790 2.136 1.812; N 1.484 0.734 2.112; C 2.691 0.029 2.503; C 0.506 0.624 3.189; H 0.903 3.830 0.871; H -0.108 3.116 2.114; H 2.568 2.136 1.042; H 2.199 2.646 2.700; H 2.459 -1.018 2.696; H 3.435 0.090 1.708; H 3.133 0.460 3.414; H -0.405 1.158 2.922; H 0.256 -0.426 3.338; H 0.894 1.052 4.124; O -0.576 -1.678 1.206; C -1.879 -2.097 1.357; C -2.777 -1.466 0.296; N -2.511 -0.029 0.180; C -2.952 0.699 1.361; C -3.133 0.534 -1.013; H -1.980 -3.191 1.261; H -2.271 -1.856 2.362; H -2.539 -1.907 -0.676; H -3.843 -1.655 0.501; H -2.490 0.281 2.255; H -4.043 0.644 1.480; H -2.652 1.743 1.268; H -2.737 0.034 -1.895; H -4.226 0.431 -0.981; H -2.881 1.593 -1.080; O -0.241 -0.306 -2.084; C 0.426 -1.235 -2.843; C 1.167 -2.217 -1.948; N 1.927 -1.524 -0.896; C 3.004 -0.729 -1.467; C 2.454 -2.514 0.033; H -0.254 -1.825 -3.480; H 1.137 -0.757 -3.540; H 1.835 -2.873 -2.529; H 0.437 -2.850 -1.434; H 2.597 0.041 -2.123; H 3.565 -0.242 -0.668; H 3.703 -1.347 -2.049; H 1.624 -2.996 0.550; H 3.091 -2.031 0.772; H 3.053 -3.274 -0.489"}}, {"species": "Y(dmae)2", "name": "bis(2-dimethylaminoethoxo)yttrium", "formula": "C8H20N2O2Y", "spin": "doublet", "⟨S²⟩_in_ωB97M-V": 0.75, "starts_relaxed": {"by the learned potential": 32, "by DFT, until clearly higher": 3}, "in_PBE0-D3(BJ)": {"bonds_to_the_centre": [{"ligand": "dmae", "count": 2, "binds": "by 2 of its 2 possible donor atoms", "distances_Å": {"Y–O": 2.078, "Y–N": 2.516}, "sum_of_those_bonds'_orders": 1.06, "ligand's_intrinsic_charge_e": -0.39}], "angles_degrees": {"N–Y–N": [146], "N–Y–O": [72, 89], "O–Y–O": [114]}, "centre's_charge_e": {"intrinsic": 0.79, "Bader": 1.47}, "centre's_intrinsic_spin_population": 0.89, "dipole_moment_D": 3.51, "highest_filled_level_eV": -2.82, "orbital_gap_eV": 2.29, "zero_point_energy_kJ_per_mol": 758.2, "entropy_at_298_K_J_per_mol_K": 535, "strongest_harmonic_infrared_bands_[cm⁻¹,km/mol]": [[1158, 388], [1494, 159], [2967, 143], [2990, 274], [3002, 378]], "atoms_Å": "Y 0.000 0.000 0.000; O 1.497 1.438 -0.105; C 2.506 1.456 -1.051; C 2.190 0.480 -2.178; N 1.727 -0.807 -1.641; C 1.186 -1.645 -2.706; C 2.796 -1.507 -0.936; H 3.478 1.207 -0.597; H 2.632 2.453 -1.498; H 1.368 0.882 -2.777; H 3.054 0.335 -2.844; H 0.826 -2.585 -2.283; H 1.948 -1.873 -3.463; H 0.345 -1.135 -3.174; H 3.158 -0.905 -0.103; H 2.413 -2.446 -0.534; H 3.638 -1.725 -1.607; O -1.374 0.107 -1.555; C -2.302 1.120 -1.719; C -1.970 2.291 -0.801; N -1.648 1.819 0.553; C -2.818 1.248 1.213; C -1.088 2.900 1.357; H -2.317 1.500 -2.752; H -3.322 0.759 -1.517; H -1.075 2.795 -1.177; H -2.787 3.028 -0.771; H -3.618 1.993 1.316; H -2.538 0.890 2.204; H -3.198 0.401 0.642; H -0.834 2.523 2.349; H -0.176 3.265 0.885; H -1.802 3.726 1.470"}}, {"species": "dmae", "name": "2-dimethylaminoethoxyl radical", "formula": "C4H10NO", "smiles": "CN(C)CC[O]", "spin": "doublet", "⟨S²⟩_in_ωB97M-V": 0.758}], "notes_on_the_results": {"doubts": ["Without the double hybrid the functionals' values of the reaction energy still span 63 kJ/mol, and no CCSD(T) decides between them."]}, "run_times": ["search over shapes, conformers and spins, with the learned potential OrbMol-v2, 3 runs (16 to 49 atoms): 62 to 735 s each on 4 vCPUs (AMD EPYC).", "PBE0-D3(BJ) relaxations and vibrations, in the DFT code (49 atoms): 1,185 s on 32 vCPUs (Intel Xeon).", "single points in four functionals, with PBE0's charges and bond orders, in the DFT code (49 atoms): 475 s on 32 vCPUs (AMD EPYC).", "PBE0-D3(BJ) relaxations and vibrations, in the DFT code (33 atoms): 1,818 s on 16 vCPUs (AMD EPYC).", "single points in four functionals, with PBE0's charges and bond orders, in the DFT code (33 atoms): 615 s on 16 vCPUs (AMD EPYC).", "PBE0-D3(BJ) relaxations and vibrations, in the DFT code (16 atoms): 90 s on 4 vCPUs (AMD EPYC).", "single points in four functionals, with PBE0's charges and bond orders, in the DFT code (16 atoms): 119 s on 4 vCPUs (AMD EPYC).", "PBE0 single points without and with spin–orbit coupling, in the DFT code, 2 runs (33 to 49 atoms): 75 to 326 s each on 16 vCPUs (AMD EPYC).", "PBE0 single points without and with spin–orbit coupling, in the DFT code (16 atoms): 62 s on 4 vCPUs (AMD EPYC).", "PBE0-D3(BJ) single points of the two unrelaxed fragments, in the DFT code (33 atoms): 33 s on 16 vCPUs (AMD EPYC)."]}